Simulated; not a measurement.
{"film": "Ru", "face": "Ru(10-11)", "precursor": "Ru(dmpd)2", "co_reactants": ["N2H4"], "abbreviations": {"dmpd": "2,4-dimethylpentadienyl, C7H11", "Hdmpd": "2,4-dimethyl-1,3-pentadiene, C7H12"}, "about": "A calculated cycle of thermal atomic layer deposition (ALD), in growth on one face of the film itself, so it says nothing of nucleation on another material. Its values are calculated, and use a measurement only where they say so. The precursor and the process may never have been tried, and volatility wasn't calculated. * marks an adsorbed species, (g) a gas and (s) a solid. Formulas show which atoms are joined, and no multiple bonds.", "caveat": "In rev-vdW-DF2's tests of this slab with Cl, CO and an adatom, a finer k-mesh than the energies' moved an energy of adsorption by up to 0.02 eV (1.0%), a wider cell (where the site was the same) by 0.008 eV (0.4%), and more held layers by 0.09 eV (4.8%), where the percentages are of those energies' mean size.", "series": ["Thermal ALD on Ru(10-11) with N2H4, in which the metal's precursor changes", "Thermal ALD on Ru(10-11) from Ru(dmpd)2, in which the co-reactant changes", "Thermal ALD from Ru(dmpd)2 and N2H4, in which the film or its face changes"], "conditions": "Ru(dmpd)2 at 10 Pa for 2 s, then N2H4 at 100 Pa for 10 s, each followed by 5 s in vacuum.", "method": {"slab": "The slab was cut from the crystal at rev-vdW-DF2's lattice (a = 2.711, c = 4.276 Å), and is 6.5 Å thick, with its lowest 50% of atoms held. In rev-vdW-DF2 its surface energy is 10% above that of the lowest face that was tried, (0001).", "dft": "Plane-wave PAW DFT in our DFT code. Each adsorbed fragment and each step was calculated alone on a slab about 11 to 14 Å wide. Learned potentials proposed poses and paths, and rev-vdW-DF2 gave the structures and the adsorbates' harmonic vibrations. r²SCAN+rVV10, optB88-vdW and RPBE are single points on those. optB88-vdW is close kin to rev-vdW-DF2, so their agreement shows little. RPBE has no dispersion, and can leave a molecule unbound on those structures, which acts as a false barrier to its landing, so its kinetics means little for bulky precursors.", "network": "The steps were listed by rule: the loss of each ligand, the scissions of small fragments, chosen transfers of H and of ligands, and the ways to volatile products. A step outside that list may be faster. A metal complex or silane that any of our cycles doses is taken only in the pose in which it lands, even where a step makes it on the face. Some have a form that is lower by 0.2 to about 2 eV, so such a step can be far too slow. A larger ligand breaks down only by the one or two routes that a rough search with the learned potential PET-MAD found easiest, and takes H in one order. That choice matters: for one Ru precursor, adding other cycles' carbon fragments cut the growth 7 to 600 times, and the precursor's own deposition thousands of times.", "rates": "Harmonic transition-state theory, on the adsorbates' own modes less a saddle's lowest, with those under 50 cm⁻¹ raised to that, and ideal gases with their full entropy. There's no tunnelling, and equivalent paths count once. Diffusion and a molecule's landing in its adsorbed state are assumed to have no barrier. An atom joins or leaves a solid, with no barrier, as a bare adatom. On a flat face a lone one usually lies well above the solid, so the last ligand may leave more easily at a real step or island. A metal atom can also do so with one of the face's O, as at a kink, and in a further run with one halogen. Either can give etching, which may or may not be real. Where DFT's layers of a compound film's own elements, or of Al or Zn, gather into islands, atoms also pass straight between those and the solids, which can speed etching as well as growth, though a step's values are a lone adatom's. Other atoms first have to leave theirs.", "simulation": "Our own mean-field rate equations, with 15 sites a nm² and nothing fitted to measurements, ran from the clean face for up to 100 cycles. Residues can go on building up for thousands, so even a growth that isn't marked as still changing may later fall, or stop. By-products never return, one with a metal, Si or B but no C or H leaves no faster than its vapour pressure in that functional allows (where it isn't also a reactant, and the calculated solids and 100 Pa of O2 can make it up; RPBE's is often many powers of ten above the others', and can give false etching), and the face keeps its structure. In a cycle, residues stay on top and block the face, and a solid that their chemical potentials favour is only noted. The precursor was also run by itself, on the steps that all its cycles on this face share, and once more with its metal's carbides, nitrides, oxides and phosphides free to grow and one atomic layer of the film within reach. Any carbon of its own can also become graphite, with no barrier, in a third such run, and in no other. In those three its own O, and its N except on a nitride, are crowded as its other fragments are. No other solid has a surface of its own, so the model can miss the growth of an oxide that ends a real window. The cycles ended sooner only where they repeated exactly, or were very slow to integrate. Any others are marked as still changing if their deposit varied by over 5% plus 0.005 atoms a nm² in the last 30, unless they swing. A swing's mean can depend on the time steps. Bare foreign adatoms that are under 1e-20 a site name no solid, unless the face also holds islands of them, or bare carbon chains.", "crowding": "A fragment's binding weakens as in DFT's layers of it, or of one with the same two or more atoms other than H, and steeply beyond the densest, which a small cell can make too sharp for a large ligand. Any other, and NH3, is raised by the layer's spreading pressure times its van der Waals footprint, and if it's volatile by at most its binding. Any attraction in DFT's layers is left out, unless single atoms gather into islands. A gas with a calculated vapour pressure counts as volatile above 1e-4 Pa, a sharp switch that can itself start or stop the growth. Only this cycle's own layers lend their curves, so another cycle on this face may crowd the same fragment differently. A molecule that may lie on top of the layer takes almost no room, so one that evaporates slowly can pile up past a layer. A metal complex's saddle is raised as its reactants are, and any other by the mean of its two sides. There are no hydrogen bonds between unlike species, so NH3 and H2O are hindered too much. In 5678 of our rev-vdW-DF2 calculations of a fragment or a saddle in a layer of another, made after this rule was chosen, the mean rise was 0.52 eV, and 0.80 eV by this rule, whose mean error was 0.50 eV (77% of the rises' mean size). 40% of those layers were of O, CO, Cl or F, and 75% on pure metals. A full layer can jam, since a step's products need their whole size in it, which can give a false lack of growth. Growth can be very sensitive to those sizes: making one residue 7% smaller cut one cycle's a hundredfold, and giving fragments that differ only in H their own sizes, in place of one, moved some onsets by over 200 K, in several functionals alike. The model also assumes that H crowds only H, that bare metal atoms crowd only each other, that a co-reactant's own O, N, halogen, Si, B, Al or Zn species crowd only each other (but for O beside a halide or oxide precursor), and that all the rest crowd each other. In DFT's layers those groups do crowd each other. The assumption stands in for a real layer's defects and for reactions on top of it, so the groups' amounts can add up to more than a real face holds. One further run has a single group. Where a layer was calculated in two cells, and its lone fragment binds more strongly in the wider one than in the narrower, that gain is left out, as is any smaller repulsion."}, "checks_against_measurements": ["This model missed our pass mark against published processes (70% of each outcome right, and temperatures within 50 K, better than guessing their median and 75% in order). So did an earlier version, whose cases guided its changes. It ran at its own doses, on flat faces, and is fitted to no case, but wasn't built blind to any. Growth counted, self-limited or not, at any temperature that the paper tried, unless one foreign solid stayed favoured. The figures are rev-vdW-DF2's. Its new cases are too few for a pass. Of 6 processes that grew the metal, it grew it in 3, but all of those are just old cases with one more dose. In 6 that grew an oxide or a nitride, it grew no metal, but nothing else either. For 7 precursors, its temperatures of decomposition were a mean 219 K from the published ones (42% of the absolute temperature; +162 K with its sign), or 120 K (23%; +40 K) if their carbon can become graphite, against 85 K for guessing their median. Many of the published ones are only upper bounds, and one is disputed. On the old cases, which are no test of the changes, it grew the metal in 19 of the 24 that did (RPBE in 4, and rev-vdW-DF2 in 2 if every adsorbate crowds every other), and wrongly in 3 of the 11 that didn't. It was off by 78 K (16%; +58 K) in 18 lowest reported temperatures of growth, against 47 K for guessing, and by 267 K (50%; +255 K) in 8 of decomposition, or 126 K (24%; +37 K) with graphite, against 86 K. Temperatures outside 50 to 650 °C count as those ends, and without graphite 9 of the 15 precursors didn't decompose below 650 °C. Most of the processes that grew the metal burn the ligands of Ru, Rh or Ir, and none confirms the model's growth from a chloride, or of a silicide or an aluminide.", "The model also missed our pass mark on published processes for Co, Cu, Ni, Pt, W and four nitrides, with no silicide or aluminide among them. They were listed beforehand, but the model was then changed after runs on closely related cycles, and a few weren't calculated. In rev-vdW-DF2 it grew the metal in 13 of 15 that did (7 if every adsorbate crowds every other, and 4 in RPBE), though two of those were only a Cu precursor's own decomposition. The count stayed at 13 until more of nitrogen's steps were added, which made it 14, but that came after these results had been seen, so the gain is no test. It grew the metal in just 2 of 12 more that had been set aside as poorer tests. It grew a conducting nitride in 2 of 10 that did, and only from 450 °C. Of 28 that gave an oxide, another nitride or nothing, it wrongly grew the conductor in 11 (4 with that crowding), and nothing in 14. With O₂ or O₃ as the only co-reactant, all 12 processes of Co, Cu, Ni and W really gave oxides, but it gave the metal in 7. It was off by a mean 122 K (23% of the absolute temperature; +89 K with its sign) in 11 lowest reported temperatures of growth, most of all on the nitrides, against 79 K for guessing their median. In 11 temperatures of decomposition, many only bounds and none on Cu or Ni, it was off by 264 K (51%; +264 K), or 135 K (26%; +84 K) with graphite, against 66 K. Those figures count as 650 °C the 2 that didn't grow below that, and the 7 that didn't decompose (1 with graphite).", "Against the tabulated enthalpies of 26 whole reactions of 12 precursors (halides, carbonyls and RuO₄), for each molecule of precursor, the mean absolute error was 1.57 eV (47% of the mean size) in rev-vdW-DF2, 1.59 (47%) in r²SCAN+rVV10, 1.94 (57%) in optB88-vdW and 1.76 (52%) in RPBE. Every one was too far uphill in every method, so the methods' spread doesn't show this error. VASP repeated three of them in all but RPBE, and was a further 0.05 to 0.36 eV uphill (2% to 13% of the error). In rev-vdW-DF2, 93 differences between them of over 0.3 eV (5.1 on average) were 15% off, and 95% had the right sign. So rev-vdW-DF2 missed our pass mark (0.5 eV and 15%). For 3 that burn two precursors' ligands, the mean absolute error was 5.53 eV (8.9% of the mean size) in rev-vdW-DF2, 4.46 (7.1%) in r²SCAN+rVV10, 5.67 (9.1%) in optB88-vdW and 4.88 (7.8%) in RPBE. So rev-vdW-DF2 missed our pass mark (the same).", "Against 15 barriers of small molecules on Ru, Rh, Ir and NiAl, derived from measurements (three are those of functionals that match molecular beams, one of them RPBE), the mean absolute error was 0.41 eV (46% of the mean size) in rev-vdW-DF2, 0.50 (55%) in r²SCAN+rVV10, 0.35 (39%) in optB88-vdW and 0.16 (18%) in RPBE. On average rev-vdW-DF2 put the 7 from the gas 0.56 eV (77%) too low, the 5 splittings on the surface 0.29 eV (31%) too low and the 3 recombinations 0.28 eV (22%) too high. In rev-vdW-DF2, 29 differences between them of over 0.2 eV (0.87 on average) were 58% off, and 86% had the right sign. So rev-vdW-DF2 missed our pass mark (0.2 eV and 25%, with differences under 50% off and 85% right in sign). RPBE met it. Trends between faces are barely tested. No measured case had a halogen, a precursor or a large ligand, or was on Mo or a silicide.", "Against 9 binding energies of H, O and small molecules on Ru, Rh and Ir, derived from measurements, the mean absolute error was 0.33 eV (29% of the mean size) in rev-vdW-DF2, 0.49 (43%) in r²SCAN+rVV10, 0.33 (29%) in optB88-vdW and 0.29 (25%) in RPBE. In rev-vdW-DF2, all of them were too strong. RPBE's error is mostly that of NH₃ and two alkanes, which it binds too weakly or not at all. In rev-vdW-DF2, 7 differences between them of over 0.2 eV (0.61 on average) were 25% off, and 100% had the right sign. So rev-vdW-DF2 missed our pass mark (0.2 eV and 25%, with differences under 50% off and 85% right in sign). Trends between faces are barely tested. No measured case had a halogen, a precursor or a large ligand, or was on Mo or a compound."], "this_network": {"fragments": 56, "steps": {"with a saddle": 73, "with no saddle on their lowest proposed path": 1, "with an estimated top": 4}, "layers": 12}, "how_steps_are_given": "Each functional's list is the reaction energy and the barrier (electronic, in eV), and log10 of the rate constant per second at 200, 300 and 400 °C. All are for the bare face, and count from reactants that lie apart, so crowding changes them. A rate is the constant times each reactant's coverage, and a landing's is for one site at its dose's pressure. The bonds and the prefactor are rev-vdW-DF2's, and the prefactor goes with the electronic barrier at 300 °C. The lists of fastest steps rank only scissions, chosen transfers and desorption, and not additions or most other reverse steps, which may be faster.", "cycle": {"simulation": "rev-vdW-DF2's at 350 °C", "outcome": "self-limited growth", "its last cycle's balance for each Ru atom, to two figures, without traces but with side reactions, which an endless supply of gas can make huge": "Ru(dmpd)2(g) + 34000 N2H4(g) → Ru(s) + 14 HCN(g) + 68000 H2(g) + 34000 N2(g)", "route": "One closed route along that cycle's net flows, for one unit of Ru. Others run beside it, so its net reaction needn't be the balance.", "net": {"reaction": "Ru(dmpd)2(g) + 7 N2H4(g) → Ru(s) + 14 HCN(g) + 18 H2(g)", "electronic energy, and free energy at 200, 300 and 400 °C with each gas at 1 bar, in eV": {"rev-vdW-DF2": [17.64, -3.25, -6.6, -10.0], "r²SCAN+rVV10": [20.23, -0.66, -4.01, -7.41], "optB88-vdW": [16.23, -4.66, -8.01, -11.41], "RPBE": [14.49, -6.4, -9.75, -13.15]}, "agreement": "The functionals agree on the sign at 300 °C, where they differ by up to 5.74 eV, or 81% of its mean size.", "by_other_methods": {"about": "Enthalpy at 298 K, partly from measurement. The gases and the solid's free atoms are in each method, in Gaussians, with rev-vdW-DF2's vibrations. The atoms condense by their elements' measured enthalpies of sublimation (CRC Handbook, 2000), and a compound forms from its elements in rev-vdW-DF2. It has no spin–orbit coupling, whose lowering of a heavy atom would put deposition further downhill. No rate or simulation uses it. Against the tabulated enthalpies of 12 reductions of gaseous halides and oxides by H₂, the mean absolute error was 0.46 eV (20% of the mean size) in ωB97M-V, 0.55 (23%) in ωB97M(2) and 0.35 (15%) in CCSD(T). So ωB97M-V missed our pass mark (0.5 eV and 15%). On the 26 reactions by which the slabs' methods were checked, the mean absolute error was 0.72 eV (21% of the mean size) in ωB97M-V, 0.85 (25%) in ωB97M(2) and 0.32 (9.4%) in CCSD(T). On the 3 that burn ligands, the mean absolute error was 1.68 eV (2.7% of the mean size) in ωB97M-V, 1.68 (2.7%) in ωB97M(2) and 0.32 (2.1%) in CCSD(T) (on the 1 that gave a value). No scored case had Rh or Ir.", "enthalpy_at_25_°C_eV": {"CCSD(T)": 10.55, "ωB97M-V": 12.32, "ωB97M(2)": 11.72}}}, "doses": [{"dose": "Ru(dmpd)2", "sum": "Ru(dmpd)2(g) → Ru(s) + 11 H2(g) + 4 C2* + 6 C*", "steps": [{"step": "Ru(dmpd)2(g) → Ru(dmpd)2*", "rev-vdW-DF2": [-1.82, 0.0, 3.7, 3.6, 3.6], "r²SCAN+rVV10": [-2.33, 0.0, 3.7, 3.6, 3.6], "optB88-vdW": [-1.81, 0.0, 3.7, 3.6, 3.6], "RPBE": [0.68, 0.68, -8.0, -6.7, -5.8]}, {"step": "Ru(dmpd)2* → Ru(dmpd)* + dmpd*", "note": "Its top isn't a converged saddle, but is held where a learned potential's was.", "rev-vdW-DF2": [-3.9, 0.19, 11.2, 11.5, 11.7], "r²SCAN+rVV10": [-4.23, 0.12, 11.9, 12.1, 12.2], "optB88-vdW": [-3.63, 0.23, 10.7, 11.1, 11.3], "RPBE": [-2.94, 9.6, 10.1, 10.5], "log10_prefactor": 13.1}, {"step": "Ru(dmpd)* → Ru* + dmpd*", "note": "Its lowest proposed path had no saddle. Any further barrier is the height of a pose on that path over the lowest one.", "rev-vdW-DF2": [-0.09, 9.2, 9.9, 10.4], "r²SCAN+rVV10": [-0.05, 0.47, 8.6, 9.4, 9.9], "optB88-vdW": [0.02, 0.47, 8.7, 9.4, 10.0], "RPBE": [0.01, 0.58, 7.5, 8.4, 9.1], "log10_prefactor": 13.5}, {"step": "dmpd* → CH3C(CH2)CC(CH2)CH3* + H*", "times": "2", "rev-vdW-DF2": [0.29, 11.2, 11.5, 11.8], "r²SCAN+rVV10": [-0.45, 0.31, 10.9, 11.4, 11.7], "optB88-vdW": [-0.39, 10.7, 11.2, 11.5], "RPBE": [-0.42, 0.33, 10.8, 11.2, 11.6], "bonds_at_the_saddle": "C–H 1.63 Å", "log10_prefactor": 14.1}, {"step": "CH3C(CH2)CC(CH2)CH3* → CH3C(CH)CC(CH2)CH3* + H*", "times": "2", "rev-vdW-DF2": [-0.51, 0.24, 11.6, 11.9, 12.2], "r²SCAN+rVV10": [-0.66, 0.24, 11.6, 11.9, 12.1], "optB88-vdW": [-0.36, 0.27, 11.3, 11.7, 11.9], "RPBE": [-0.45, 0.27, 11.3, 11.7, 11.9], "bonds_at_the_saddle": "C–H 1.58 Å", "log10_prefactor": 14.0}, {"step": "CH3C(CH)CC(CH2)CH3* → CH3C(CH)CC(CH)CH3* + H*", "times": "2", "rev-vdW-DF2": [-0.42, 0.43, 10.0, 10.7, 11.1], "r²SCAN+rVV10": [-0.48, 0.47, 9.6, 10.3, 10.8], "optB88-vdW": [-0.37, 0.46, 9.7, 10.4, 10.9], "RPBE": [0.5, 9.3, 10.1, 10.6], "bonds_at_the_saddle": "C–H 1.54 Å", "log10_prefactor": 14.5}, {"step": "CH3C(CH)CC(CH)CH3* → CH3C(C)CC(CH)CH3* + H*", "times": "2", "rev-vdW-DF2": [-0.3, 0.63, 8.2, 9.1, 9.8], "r²SCAN+rVV10": [0.67, 7.8, 8.8, 9.5], "optB88-vdW": [-0.24, 0.67, 7.7, 8.8, 9.5], "RPBE": [-0.24, 0.7, 7.4, 8.5, 9.3], "bonds_at_the_saddle": "C–H 1.66 Å", "log10_prefactor": 14.7}, {"step": "CH3C(C)CC(CH)CH3* → CH3C(C)CH* + CH3CC*", "times": "2", "rev-vdW-DF2": [-0.5, 0.79, 5.6, 7.0, 8.0], "r²SCAN+rVV10": [-0.58, 0.81, 5.4, 6.8, 7.8], "optB88-vdW": [0.89, 4.6, 6.1, 7.2], "RPBE": [-0.58, 0.91, 4.3, 5.9, 7.1], "bonds_at_the_saddle": "C–C 1.92 Å", "log10_prefactor": 13.9}, {"step": "CH3C(C)CH* → CH3CC* + CH*", "times": "2", "rev-vdW-DF2": [-0.68, 0.59, 7.0, 8.0, 8.8], "r²SCAN+rVV10": [-0.74, 0.63, 6.6, 7.7, 8.5], "optB88-vdW": [-0.68, 0.64, 6.5, 7.6, 8.4], "RPBE": [-0.66, 0.66, 6.3, 7.4, 8.2], "bonds_at_the_saddle": "C–C 1.84 Å", "log10_prefactor": 13.2}, {"step": "CH3CC* → CH3C* + C*", "times": "4", "rev-vdW-DF2": [-0.88, 0.58, 7.5, 8.5, 9.3], "r²SCAN+rVV10": [-1.04, 0.55, 7.8, 8.8, 9.5], "optB88-vdW": [-0.75, 0.69, 6.4, 7.6, 8.5], "RPBE": [-0.71, 0.67, 6.7, 7.8, 8.7], "bonds_at_the_saddle": "C–C 1.88 Å", "log10_prefactor": 13.7}, {"step": "CH3C* → CH2C* + H*", "times": "4", "rev-vdW-DF2": [0.04, 0.61, 7.1, 8.0, 8.7], "r²SCAN+rVV10": [-0.03, 0.6, 7.2, 8.1, 8.8], "optB88-vdW": [0.12, 0.67, 6.4, 7.5, 8.2], "RPBE": [0.21, 0.72, 5.9, 7.1, 7.9], "bonds_at_the_saddle": "C–H 1.66 Å", "log10_prefactor": 13.4}, {"step": "CH2C* → CHC* + H*", "times": "4", "rev-vdW-DF2": [-0.31, 0.39, 10.2, 10.7, 11.1], "r²SCAN+rVV10": [0.37, 10.4, 10.9, 11.2], "optB88-vdW": [-0.2, 0.46, 9.4, 10.0, 10.5], "RPBE": [-0.21, 0.46, 9.4, 10.1, 10.5], "bonds_at_the_saddle": "C–H 1.52 Å", "log10_prefactor": 14.1}, {"step": "CHC* → C2* + H*", "times": "4", "rev-vdW-DF2": [0.4, 1.44, -0.4, 2.0, 3.7], "r²SCAN+rVV10": [0.31, 1.44, -0.4, 2.0, 3.7], "optB88-vdW": [0.47, 1.51, -1.2, 1.3, 3.1], "RPBE": [0.49, 1.49, -1.0, 1.5, 3.3], "bonds_at_the_saddle": "C–H 1.46 Å", "log10_prefactor": 14.6}, {"step": "CH* → C* + H*", "times": "2", "rev-vdW-DF2": [-0.12, 0.9, 5.1, 6.6, 7.6], "r²SCAN+rVV10": [-0.23, 0.88, 5.3, 6.8, 7.8], "optB88-vdW": [-0.03, 1.01, 4.0, 5.7, 6.8], "RPBE": [-0.03, 0.97, 4.4, 6.0, 7.1], "bonds_at_the_saddle": "C–H 1.47 Å", "log10_prefactor": 14.5}, {"step": "2 H* → H2*, with no saddle by assumption", "times": "11", "note": "Many starts of H2* fell apart as they relaxed on the learned potential PET-MAD, so the simulation lets it split and rejoin with no saddle, beside any path that has one. DFT didn't test that.", "reaction_energy_eV": {"rev-vdW-DF2": 0.81, "r²SCAN+rVV10": 0.92, "optB88-vdW": 0.74, "RPBE": 0.74}}, {"step": "H2* → H2(g)", "times": "11", "rev-vdW-DF2": [0.53, 0.53, 9.0, 9.9, 10.5], "r²SCAN+rVV10": [0.68, 0.68, 7.4, 8.6, 9.4], "optB88-vdW": [0.47, 0.47, 9.6, 10.4, 10.9], "RPBE": [0.32, 0.32, 11.3, 11.8, 12.1], "log10_prefactor": 14.6}, {"step": "Ru* → Ru(s)", "reaction_energy_eV": {"rev-vdW-DF2": -0.82, "r²SCAN+rVV10": -0.86, "optB88-vdW": -0.75, "RPBE": -0.7}}]}, {"dose": "N2H4", "sum": "7 N2H4(g) + 4 C2* + 6 C* → 14 HCN(g) + 7 H2(g)", "steps": [{"step": "N2H4(g) → N2H4*", "times": "7", "rev-vdW-DF2": [-1.83, 0.0, 5.2, 5.1, 5.1], "r²SCAN+rVV10": [-2.01, 0.0, 5.2, 5.1, 5.1], "optB88-vdW": [-1.8, 0.0, 5.2, 5.1, 5.1], "RPBE": [-0.96, 0.0, 5.2, 5.1, 5.1]}, {"step": "N2H4* → 2 NH2*", "times": "7", "rev-vdW-DF2": [-2.09, 0.37, 10.0, 10.5, 10.9], "r²SCAN+rVV10": [-2.21, 0.44, 9.2, 9.9, 10.4], "optB88-vdW": [-2.13, 10.2, 10.8, 11.1], "RPBE": [-2.0, 0.43, 9.3, 10.0, 10.5], "bonds_at_the_saddle": "N–N 1.82 Å", "log10_prefactor": 13.8}, {"step": "NH2* → NH* + H*", "times": "14", "rev-vdW-DF2": [-0.64, 0.71, 7.3, 8.4, 9.1], "r²SCAN+rVV10": [-0.74, 0.71, 7.3, 8.3, 9.1], "optB88-vdW": [-0.54, 0.81, 6.3, 7.5, 8.4], "RPBE": [-0.46, 0.83, 6.0, 7.3, 8.2], "bonds_at_the_saddle": "N–H 1.40 Å", "log10_prefactor": 14.6}, {"step": "NH* → H* + N*", "times": "14", "rev-vdW-DF2": [-0.03, 1.23, 1.7, 3.8, 5.2], "r²SCAN+rVV10": [-0.09, 1.28, 1.2, 3.3, 4.8], "optB88-vdW": [0.03, 1.25, 1.4, 3.5, 5.0], "RPBE": [-0.01, 1.16, 2.4, 4.4, 5.7], "bonds_at_the_saddle": "N–H 1.52 Å", "log10_prefactor": 14.5}, {"step": "C2* + H* → CHC*", "times": "4", "rev-vdW-DF2": [-0.4, 1.03, 2.8, 4.6, 6.0], "r²SCAN+rVV10": [-0.31, 1.13, 1.7, 3.8, 5.3], "optB88-vdW": [-0.47, 1.04, 2.6, 4.5, 5.9], "RPBE": [-0.49, 1.01, 3.0, 4.9, 6.2], "bonds_at_the_saddle": "C–H 1.46 Å", "log10_prefactor": 13.7}, {"step": "CHC* → CH* + C*", "times": "4", "rev-vdW-DF2": [-1.05, 0.52, 7.7, 8.6, 9.2], "r²SCAN+rVV10": [-1.2, 0.52, 7.7, 8.6, 9.2], "optB88-vdW": [-0.97, 0.58, 7.0, 8.1, 8.8], "RPBE": [-0.96, 0.55, 7.3, 8.3, 9.0], "bonds_at_the_saddle": "C–C 1.92 Å", "log10_prefactor": 13.2}, {"step": "CH* → C* + H*", "times": "4", "values": "as above"}, {"step": "C* + N* → CN*", "times": "14", "rev-vdW-DF2": [0.94, 2.12, -9.3, -5.4, -2.7], "r²SCAN+rVV10": [1.04, 2.25, -10.7, -6.6, -3.6], "optB88-vdW": [0.81, 2.11, -9.2, -5.3, -2.6], "RPBE": [0.79, 2.06, -8.7, -4.9, -2.2], "bonds_at_the_saddle": "C–N 1.76 Å", "log10_prefactor": 13.2}, {"step": "CN* + H* → HCN*", "times": "14", "rev-vdW-DF2": [0.84, 4.1, 5.6, 6.8], "r²SCAN+rVV10": [0.49, 0.92, 3.2, 5.0, 6.2], "optB88-vdW": [0.28, 0.84, 4.1, 5.7, 6.8], "RPBE": [0.85, 4.0, 5.6, 6.7], "bonds_at_the_saddle": "C–H 1.44 Å", "log10_prefactor": 13.0}, {"step": "HCN* → HCN(g)", "times": "14", "rev-vdW-DF2": [2.44, 2.44, -8.7, -4.2, -1.1], "r²SCAN+rVV10": [2.66, 2.66, -11.1, -6.2, -2.8], "optB88-vdW": [2.3, 2.3, -7.2, -3.0, 0.0], "RPBE": [1.6, 1.6, 0.3, 3.2, 5.2], "log10_prefactor": 17.2}, {"step": "2 H* → H2*, with no saddle by assumption", "times": "7", "values": "as above"}, {"step": "H2* → H2(g)", "times": "7", "values": "as above"}]}]}, "competing_reactions": {"fastest_steps_of_each_reactant_and_ligand": {"Ru(dmpd)2*": [{"step": "Ru(dmpd)2* → Ru(dmpd)* + dmpd*", "values": "as above"}, {"step": "Ru(dmpd)2* + H* → Ru(dmpd)* + Hdmpd*", "note": "Its top isn't a converged saddle, but is held where a learned potential's was.", "rev-vdW-DF2": [-3.29, 9.3, 9.9, 10.3], "r²SCAN+rVV10": [-3.5, 0.3, 9.7, 10.2, 10.6], "optB88-vdW": [-3.22, 0.36, 9.1, 9.7, 10.1], "RPBE": [-2.6, 0.53, 7.2, 8.1, 8.8], "log10_prefactor": 12.8}, {"step": "Ru(dmpd)2* → Ru(CH3C(CH2)CC(CH2)CH3)(dmpd)* + H*", "rev-vdW-DF2": [-3.65, 0.74, 6.5, 7.5, 8.3], "r²SCAN+rVV10": [-3.91, 0.74, 6.4, 7.5, 8.2], "optB88-vdW": [-3.28, 0.87, 5.1, 6.4, 7.3], "RPBE": [-2.51, 0.93, 4.4, 5.8, 6.8], "bonds_at_the_saddle": "C–H 1.44 Å", "log10_prefactor": 14.0}, {"step": "Ru(dmpd)2* → Ru(dmpd)2(g)", "rev-vdW-DF2": [1.82, 1.82, -2.0, 1.4, 3.8], "r²SCAN+rVV10": [2.33, 2.33, -7.4, -3.0, 0.0], "optB88-vdW": [1.81, 1.81, -1.9, 1.5, 3.9], "RPBE": [-0.68, 0.0, 13.0, 13.1, 13.1], "log10_prefactor": 17.4}], "N2H4*": [{"step": "N2H4* → 2 NH2*", "values": "as above"}, {"step": "N2H4* → NH2NH* + H*", "rev-vdW-DF2": [-0.89, 0.73, 7.2, 8.2, 8.9], "r²SCAN+rVV10": [-1.0, 0.77, 6.7, 7.8, 8.6], "optB88-vdW": [-0.81, 0.78, 6.6, 7.8, 8.5], "RPBE": [-0.71, 0.85, 5.9, 7.2, 8.1], "bonds_at_the_saddle": "N–H 1.46 Å", "log10_prefactor": 14.6}, {"step": "N2H4* → N2H4(g)", "rev-vdW-DF2": [1.83, 1.83, -1.5, 1.7, 3.9], "r²SCAN+rVV10": [2.01, 2.01, -3.4, 0.1, 2.6], "optB88-vdW": [1.8, 1.8, -1.2, 2.0, 4.2], "RPBE": [0.96, 0.96, 7.7, 9.3, 10.4], "log10_prefactor": 17.8}], "dmpd*": [{"step": "dmpd* → CH3C(CH2)CC(CH2)CH3* + H*", "values": "as above"}]}, "the_precursor_alone": {"about": "One dose and purge of the precursor on the clean face at 400 °C, in rev-vdW-DF2's simulation.", "gases_given_off_less_taken_up_per_nm2": {"H2(g)": 7.4, "Ru(dmpd)2(g)": -0.67}, "left_on_each_nm2": {"C*": 3.3, "C2*": 3.1}, "one_of_its_routes": "Ru(dmpd)2(g) → Ru(s) + 11 H2(g) + 4 C2* + 6 C*", "steps": [{"step": "Ru(dmpd)2(g) → Ru(dmpd)2*", "values": "as above"}, {"step": "Ru(dmpd)2* → Ru(dmpd)* + dmpd*", "values": "as above"}, {"step": "Ru(dmpd)* → Ru* + dmpd*", "values": "as above"}, {"step": "dmpd* → CH3C(CH2)CC(CH2)CH3* + H*", "times": "2", "values": "as above"}, {"step": "CH3C(CH2)CC(CH2)CH3* → CH3C(CH)CC(CH2)CH3* + H*", "times": "2", "values": "as above"}, {"step": "CH3C(CH)CC(CH2)CH3* → CH3C(CH)CC(CH)CH3* + H*", "times": "2", "values": "as above"}, {"step": "CH3C(CH)CC(CH)CH3* → CH3C(C)CC(CH)CH3* + H*", "times": "2", "values": "as above"}, {"step": "CH3C(C)CC(CH)CH3* → CH3C(C)CH* + CH3CC*", "times": "2", "values": "as above"}, {"step": "CH3C(C)CH* → CH3CC* + CH*", "times": "2", "values": "as above"}, {"step": "CH3CC* → CH3C* + C*", "times": "4", "values": "as above"}, {"step": "CH3C* → CH2C* + H*", "times": "4", "values": "as above"}, {"step": "CH2C* → CHC* + H*", "times": "4", "values": "as above"}, {"step": "CHC* → C2* + H*", "times": "4", "values": "as above"}, {"step": "CH* → C* + H*", "times": "2", "values": "as above"}, {"step": "2 H* → H2*, with no saddle by assumption", "times": "11", "values": "as above"}, {"step": "H2* → H2(g)", "times": "11", "values": "as above"}, {"step": "Ru* → Ru(s)", "values": "as above"}]}, "by_thermodynamics": {"about": "Each reactant's most favourable overall reaction by itself or with the film, whatever its rate, among the calculated solids and this network's gases, by rev-vdW-DF2's free energy at 300 °C.", "Ru(dmpd)2": {"reaction": "Ru(dmpd)2(g) → Ru(s) + 17/2 C(s) + 11/2 CH4(g)", "electronic energy, and free energy at 200, 300 and 400 °C with each gas at 1 bar, in eV": {"rev-vdW-DF2": [-5.66, -8.75, -9.32, -9.88], "r²SCAN+rVV10": [-5.77, -8.85, -9.43, -9.98], "optB88-vdW": [-5.76, -8.85, -9.42, -9.97], "RPBE": [-5.35, -8.43, -9.01, -9.56]}, "agreement": "The functionals agree on the sign at 300 °C, where they differ by up to 0.42 eV, or 5% of its mean size."}, "N2H4": {"reaction": "N2H4(g) → 2 H2(g) + N2(g)", "electronic energy, and free energy at 200, 300 and 400 °C with each gas at 1 bar, in eV": {"rev-vdW-DF2": [-0.21, -1.88, -2.13, -2.38], "r²SCAN+rVV10": [-0.06, -1.73, -1.98, -2.23], "optB88-vdW": [-2.0, -2.25, -2.51], "RPBE": [-0.4, -2.07, -2.32, -2.57]}}}, "decomposition_in_the_gas": {"method": "Single points in Gaussian bases in our DFT code, on PBE0-D3(BJ) structures, for the single steps that a search with the learned potential OrbMol-v2 found likeliest. Saddles have transition-state theory's rates, and bonds that break without one a ceiling, from rejoining at every collision. The rates are for 10 Pa of the vapour in 100 Pa of N2, and are forward ones alone, so less is lost where the products rejoin. Surfaces, chains and routes of several steps aren't counted, and can be far faster. Against 5 measured rates of silanes' and aluminium alkyls' eliminations at high pressure, the rates were off by a mean factor of 18.1 in ωB97M-V, 19.8 in PBE0-D3(BJ) and 86.0 in r²SCAN-D4. As free-energy barriers, in ωB97M-V, 8 differences between them of over 0.2 eV (0.68 on average) were 29% off, and 100% had the right sign. So ωB97M-V missed our pass mark (tenfold, with differences under 50% off and 85% right in sign). No transition metal's rate was checked, nor the slowing at low pressure. These rates aren't in the simulation.", "Ru(dmpd)2": {"fastest_at_400_°C": "Ru(dmpd)2 → Ru(CH3C(CH2)CHC(CH2)CH2) + Hdmpd", "log10 of a ceiling on the calculated channels' forward rate per second at 200, 300 and 400 °C": {"ωB97M-V": [-21.6, -14.0, -8.7], "PBE0-D3(BJ)": [-21.3, -13.8, -8.5], "r²SCAN-D4": [-21.9, -14.2, -8.9], "ωB97M(2)": [-26.0, -18.2, -12.5], "CCSD(T)": [-24.2, -16.2, -10.5]}}, "N2H4": {"fastest_at_400_°C": "N2H4 → 2 NH2", "doubts": ["The total lacks N2H4 → NHNH + H2, which has no rate but may be faster."], "log10 of a ceiling on the calculated channels' forward rate per second at 200, 300 and 400 °C": {"ωB97M-V": [-16.7, -11.6, -8.0], "PBE0-D3(BJ)": [-16.1, -11.1, -7.6], "r²SCAN-D4": [-13.5, -9.0, -5.9], "ωB97M(2)": [-16.8, -11.7, -8.1], "CCSD(T)": [-15.6, -10.7, -7.3]}}}}, "simulated_growth": {"about": "Simulated every 25 °C. Growth is the metal's atoms a nm² in the last cycle, and counts from 0.15. It's unlimited, as in chemical vapour deposition, if it's over 30 or if a dose of the precursor by itself still deposits over a quarter as much after 200 to 1,900 s of it, on the shared steps, which lack any traps or routes that this cycle's add. That deposit may then still be changing, by tenfold or more. What one reactant deposits otherwise is named at about that share, and etching is a net loss of the metal. Such rates assume an endless supply of gas. Self-limited growth needn't be saturated, since the cycle may clear the residues that stop a reactant by itself. A window is where growth is self-limited, the metal's share of the deposit is within 9 at.% of the film's, the precursor doesn't go on depositing with its residues, and no foreign solid is named. One is named only if it's favoured at the end of every dose (in unlimited growth, of the precursor's), among the elements and the incomplete set of compounds, nearly all binary, that were calculated. The face also has to hold over one atom a nm² of each of its foreign elements, even if only in whole ligands, so a solid may be favoured within a window too. Of several, the one that gains most for each of its atoms is named, though another may be more stable. All four functionals put every checked deposition from a halide, a carbonyl or RuO4 too far uphill, by about half of its enthalpy's mean size, so a lack of growth, or etching, may be false even where they agree.", "doubt": "The precursor's carbon has no sink in the model's main runs, so any that stays shuts the face, and limits the growth by assumption. A lack of deposition by the precursor alone, or a window's upper end, is therefore no sign that it's stable. In the other limit, if its carbon can also become graphite with no barrier, which may be too easy, the precursor alone first goes on depositing at 125 °C in rev-vdW-DF2. Only bare C atoms and chains become graphite, so any other fragments can jam the face, and delay that by over 100 K.", "rev-vdW-DF2": {"outcomes": {"50 to 250 °C": "no growth of Ru, with solid C favoured", "275 to 650 °C": "self-limited growth"}, "°C": [100, 150, 200, 250, 300, 350, 400], "Ru in a cycle": [0, 0, 0, 0.079, 0.35, 0.36], "Ru from the precursor alone, with no sink for its carbon": [0, 0, 0, 0, 0, 0, 0], "Ru from the precursor alone, if its residues can form solids, and its carbon graphite, with no barrier": [0, 1.6, 660, 5300, 4200, 1500, 520], "earlier_cycles_that_did_grow_where_the_last_doesn't,_if_ten_or_more": {"250 °C": 10}, "C left in broken ligands by its first dose": [19, 20, 14, 11, 9.4, 9.2, 9.4], "at_250_°C_where_the_cycles_give_no_growth": {"left_on_each_nm2": {"N*": 8.6, "CHC*": 4.6, "C2*": 1.1, "C*": 1.1}, "most_limiting_step": "C* + N* → CN*, in the dose and purge of N2H4. Its barrier on the bare face is 2.12 eV. Made ten times faster both ways, it raises the growth a few cycles later from 0.079 to 0.32, the most of 24 tried that pile up no residue. Over the last 20 of 200 more cycles the mean growth is 0.32 with that haste, and 0.079 without."}}, "r²SCAN+rVV10": {"outcomes": {"50 to 275 °C": "no growth of Ru, with solid C favoured", "300 °C": "self-limited growth, with solid C favoured", "325 to 650 °C": "self-limited growth"}, "°C": [100, 150, 200, 250, 300, 350, 400], "Ru in a cycle": [0, 0, 0, 0.014, 0.68, 0.89, 0.69], "Ru from the precursor alone, with no sink for its carbon": [0, 0, 0, 0, 0, 0, 0], "Ru from the precursor alone, if its residues can form solids, and its carbon graphite, with no barrier": [0, 1.4, 1.5, 470, 12000, 28000, 15000], "C left in broken ligands by its first dose": [19, 20, 21, 18, 15, 14, 13], "at_275_°C_where_the_cycles_give_no_growth": {"left_on_each_nm2": {"N*": 8.6, "CHC*": 4.5, "C2*": 1.1, "C*": 1.0}, "most_limiting_step": "C* + N* → CN*, in the dose and purge of N2H4. Its barrier on the bare face is 2.25 eV. Made ten times faster both ways, it raises the growth a few cycles later from 0.12 to 0.87, the most of 23 tried that pile up no residue. Over the last 20 of 200 more cycles the mean growth is 0.87 with that haste, and 0.12 without."}}, "optB88-vdW": {"outcomes": {"50 to 225 °C": "no growth of Ru, with solid C favoured", "250 to 275 °C": "self-limited growth, with solid C favoured", "300 to 650 °C": "self-limited growth"}, "°C": [100, 150, 200, 250, 300, 350, 400], "Ru in a cycle": [0, 0, 0, 0.2, 0.28, 0.28, 0.31], "Ru from the precursor alone, with no sink for its carbon": [0, 0, 0, 0, 0, 0, 0], "Ru from the precursor alone, if its residues can form solids, and its carbon graphite, with no barrier": [0, 1.4, 59, 2500, 28000, 50000, 26000], "C left in broken ligands by its first dose": [19, 18, 15, 11, 8.6, 7.7, 7.6], "at_225_°C_where_the_cycles_give_no_growth": {"left_on_each_nm2": {"N*": 8.6, "CHC*": 4.6, "CH3C(C)CH*": 1.1, "CH*": 0.43}, "most_limiting_step": "C* + N* → CN*, in the dose and purge of N2H4. Its barrier on the bare face is 2.11 eV. Made ten times faster both ways, it raises the growth a few cycles later from 0.0027 to 0.042, the most of 24 tried that pile up no residue. Over the last 20 of 200 more cycles the mean growth is 0.043 with that haste, and 0.0027 without."}}, "RPBE": {"outcomes": {"50 to 650 °C": "no growth of Ru"}, "°C": [100, 150, 200, 250, 300, 350, 400], "Ru in a cycle": [0, 0, 0, 0, 0, 0, 0], "Ru from the precursor alone, with no sink for its carbon": [0, 0, 0, 0, 0, 0, 0], "Ru from the precursor alone, if its residues can form solids, and its carbon graphite, with no barrier": [0, 0, 0, 0, 0, 0, 0], "C left in broken ligands by its first dose": [0, 0, 0, 0, 0, 0, 0], "at_400_°C_where_the_cycles_give_no_growth": {"left_on_each_nm2": {"N*": 4.1}, "most_limiting_step": "Ru(dmpd)2* → Ru(dmpd)* + dmpd*, in the dose and purge of Ru(dmpd)2. Its barrier on the bare face is 0.34 eV. Made ten times faster both ways, it raises the growth a few cycles later from 1.1e-07 to 1.1e-06, the most of 37 tried that pile up no residue. Over the last 20 of 200 more cycles the mean growth is 1.1e-06 with that haste, and 1.1e-07 without."}}, "rev-vdW-DF2, if every adsorbate crowds every other": {"50 to 300 °C": "no growth of Ru, with solid C favoured", "325 °C": "self-limited growth, with solid C favoured", "350 to 650 °C": "self-limited growth"}}, "one_simulated_cycle": {"about": "Cycle 3 of rev-vdW-DF2's simulation at 350 °C, on each nm². Only the largest amounts are given.", "doses": [{"dose": "Ru(dmpd)2", "gases_given_off_less_taken_up": {"H2(g)": 3.5, "HCN(g)": 0.96, "Ru(dmpd)2(g)": -0.36}, "left_after_its_purge": {"N*": 5.5, "C*": 3.9, "C2*": 2.1, "CHC*": 0.051}}, {"dose": "N2H4", "gases_given_off_less_taken_up": {"H2(g)": 25000, "N2H4(g)": -12000, "N2(g)": 12000, "HCN(g)": 4.1}, "left_after_its_purge": {"N*": 6.9, "C*": 3.8, "CN*": 0.38}}]}, "simulated_window_up_to_400_°C": {"rev-vdW-DF2": "275 to 400 °C", "r²SCAN+rVV10": "325 to 400 °C", "optB88-vdW": "300 to 400 °C", "RPBE": "none", "agreement": "The functionals disagree on whether there is one.", "rev-vdW-DF2, if every adsorbate crowds every other": "350 to 400 °C", "what the precursor's own deposition leaves of each window if its carbon can also become graphite with no barrier": {"rev-vdW-DF2": "none", "r²SCAN+rVV10": "none", "optB88-vdW": "none"}, "caveat": "Within rev-vdW-DF2's window, a long dose of the precursor by itself favours solid C. It might go on decomposing on that solid, which the model can't show, so a real window may end far lower.", "solids_within_a_cycle": "At 350 °C rev-vdW-DF2 favours solid C after Ru(dmpd)2, by 0.69 eV an atom. The model keeps such atoms on top, for another dose to remove, so a real film may be less pure, or that solid.", "self-limited growth, without the window's other conditions": {"rev-vdW-DF2": "275 to 400 °C", "r²SCAN+rVV10": "300 to 400 °C", "optB88-vdW": "250 to 400 °C", "RPBE": "none"}}}